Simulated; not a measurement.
{"formula": "TlTcBr6", "space_group": "C2/m", "property": "refractive index and optical absorption", "method": {"name": "r²SCAN+rVV10 by independent particles, moved to HSE06's gap, without excitons, local fields, phonons or spin–orbit coupling", "program": "dft", "known_error": "We have no test on magnets, and in our tests on 54 other crystals with direct gaps over 1.2 eV, it missed the refractive index measured below the gap by 3% on average."}, "notes": ["Spin–orbit coupling, which is left out, may change the gap and this spectrum.", "The onsets share the error of HSE06's gap. In our one test on a magnet of a 4d or 5d metal HSE06's gap was about 2 eV wider than the measured one, and in 44 magnetic insulators of 3d metals it missed by 0.7 eV on average.", "The remaining notes are on the crystal's structure and ground state.", "Without a U, the gap in r²SCAN+rVV10 of a compound with moments on an open d shell can be several times too narrow.", "r²SCAN+rVV10 can choose the wrong magnetic order, or give one to a crystal that really has none."], "caution": "Some of these results are doubtful; see the notes after them.", "structure": {"cell": {"a": 6.849, "b": 11.042, "c": 6.743, "beta": 108.66}, "sites": [["Tl", "2a", 0, 0, 0], ["Tc", "2d", 0, 0.5, 0.5], ["Br", "4i", 0.2685, 0, 0.7209], ["Br", "8j", 0.2163, 0.3379, 0.728]], "relaxed_in": "r²SCAN+rVV10", "starting_structure": "a calculated one from the Alexandria database"}, "values": {"refractive_index_at_long_wavelengths": 3.58, "electronic_permittivity": 14.5, "refractive_index_at_589_nm": 2.1, "refractive_index_at_589_nm_by_polarisation": {"at 52° from a": 0.76, "along b": 2.34, "at 33° from c": 3.21}, "birefringence_at_long_wavelengths": 2.915, "birefringence_at_589_nm": 2.451, "abbe_number": null, "onset_of_direct_absorption_at_1_per_μm_eV": 0.62, "onset_above_band_gap_eV": 0.0, "onset_of_direct_absorption_at_10_per_μm_eV": 0.81, "direct_absorption_at_589_nm_per_μm": 17, "efficiency_of_an_ideal_solar_cell_0.5_μm_thick_by_direct_absorption_percent": 19.7}, "ground_state": {"method": "r²SCAN+rVV10", "program": "dft", "energy_above_hull_meV_per_atom": 59, "magnetic_order": "antiferromagnetic"}, "notes_on_the_results": {"notes": ["Every transition is moved up by 0.27 eV, which makes the least direct gap 0.62 eV, as in HSE06. That is also its band gap.", "The transition across r²SCAN+rVV10's least direct gap is weak: its Kane energy 2|p|²/m is 0.96 eV, as a mean over polarisations. The first transition at that point whose mean Kane energy is 1 eV or more lies 1.61 eV higher.", "Some polarisation reaches 1 per μm at 0.62 eV, and at 1.13 eV all of them do, a spread of 0.51 eV. The first polarisation lies at 52° from c and the last along b, 90° apart.", "Up to 8 eV, the mean ε₂, smoothed by 0.1 eV, has peaks of 24 at 1.1 eV, 5.6 at 2.7 eV, 5.5 at 3.6 eV and 3.9 at 5.3 eV.", "Light of 589 nm lies above the direct gap, so the index there is the real part of a complex one, which we haven't tested and which can change fast with the wavelength. The mean index rises by 0.5427 from 656 to 486 nm, for an Abbe number of 2.0, which doesn't count, since the crystal absorbs at or near those wavelengths.", "The mean indices, the absorption, its onsets and the efficiency are from n and k averaged over the three principal polarisations, whose permittivities are the eigenvalues of the complex tensor. The electronic permittivity is the mean of those eigenvalues in the static limit, and so needn't be the mean index squared. At 589 nm the three polarisations have indices of 0.76, 2.34 and 3.20, and coefficients 4πk/λ of 27, 17 and 6.6 per μm. The onsets that are given for single polarisations are for linear ones, which needn't be these. Where the polarisations differ much, a real film or powder can be far from their mean, depending on its grains' size and orientation. Strong transitions at lower photon energies push at least one polarisation's ε₁ near or below zero there. Local fields and those transitions' lifetimes would move and weaken that resonance, so the values at this wavelength are only rough.", "Sunlight (AM1.5G) offers 61.6 mA/cm² above the band gap of 0.62 eV, of which a film 500 nm thick on a mirror, with no reflection at its front, absorbs 61.4. With only the radiative loss of a perfect absorber with that gap, a film's efficiency would be 19.7%.", "In a magnet one shift for all transitions is crude, and those within an ion's own shell, which colour many such crystals, are missing. Local fields would lower the index and the absorption most for light polarised perpendicular to its layers. In our tests on four layered semiconductors, that index less the one within the layers was 0.2 to 0.6 too high, so a large birefringence may be half the real one, and a small one many times too small or of the wrong sign. With Tl, spin–orbit coupling could lower the edge by anything from almost nothing to about 1.2 eV, and no value from this spectrum is corrected for that. If p, d or f levels of Tl form a band edge, spin–orbit coupling mixes them, which can brighten a weak or forbidden transition, though not one that parity forbids, and can shrink the spread between polarisations.", "Where absorption is strong near so narrow a direct gap, a small error in that gap changes the index greatly, even at long wavelengths. So the index, the permittivity and any birefringence may be far off."]}, "run_times": {"this_property": ["HSE06 single point with band energies (16 atoms, 18 k-points, bands at 6 k-points, spin-polarised): 58 s on 16 vCPUs (Intel Xeon).", "PBEsol+U single point (16 atoms, 9 k-points, spin-polarised): 12 s on 4 vCPUs (Intel Xeon).", "HSE06 single point (16 atoms, 18 k-points, spin-polarised): 31 s on 16 vCPUs (Intel Xeon).", "r²SCAN+rVV10 single point with independent-particle optics (16 atoms, 90 k-points, 165 bands, k·p interpolation between the k-points, spin-polarised): 1.7 min on 16 vCPUs (Intel Xeon).", "r²SCAN+rVV10 single point with independent-particle optics (16 atoms, 90 k-points, 1 k-point for the optics, 32 empty bands, spin-polarised): 45 s on 16 vCPUs (Intel Xeon).", "Together these used 64 vCPU-minutes."]}}